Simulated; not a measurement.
{"formula": "Ca3Ac2Sb3O14", "space_group": "C2/m", "property": "relaxed structure and formation energy", "method": {"name": "r²SCAN", "program": "dft", "known_error": "On oxides and halides in our tests, it missed measured formation enthalpies by 0.07 eV per atom and volumes by 1% on average."}, "notes": ["A learned potential took the relaxation's first steps, and DFT finished it. No distortion of lower symmetry was looked for, except any that an order of spins or orbitals brings, so the crystal may be unstable against one.", "The values with spin–orbit coupling rest on a further run, with no atom moved and the spins started along c. All the others leave it out.", "The hull is built from a list of measured and predicted phases of these elements, in the same method. Most of those were relaxed by a learned potential and then loosely by DFT, which in a few left the potential's cell as it was.", "The states at the Fermi level are averaged over about 0.1 eV.", "A label such as Ca1 counts that element's sites, in the structure's order.", "The formation energy is relative to fcc Ca, fcc Ac, rhombohedral Sb and O₂ molecules.", "Our list of phases has no other structure of this formula, so none was compared.", "Actinium has no stable isotope, so this crystal is radioactive.", "Without a U, r²SCAN can turn an insulating oxide or halide with moments into a metal.", "r²SCAN can give a metal moments that are too large, or that the real one lacks, and can choose the wrong order."], "caution": "Some of these results are doubtful; see the notes after them.", "structure": {"cell": {"a": 13.115, "b": 7.647, "c": 7.579, "beta": 125.37}, "sites": [["Ca", "2a", 0, 0, 0], ["Ca", "2b", 0, 0.5, 0], ["Ca", "2c", 0, 0, 0.5], ["Ac", "4f", 0.25, 0.25, 0.5], ["Sb", "2d", 0, 0.5, 0.5], ["Sb", "4e", 0.25, 0.25, 0], ["O", "4i", 0.1164, 0, 0.3718], ["O", "4i", 0.195, 0, 0.9033], ["O", "4i", 0.4125, 0, 0.6388], ["O", "8j", 0.1163, 0.3025, 0.6833], ["O", "8j", 0.1333, 0.2607, 0.0794]], "relaxed_in": "r²SCAN", "before_relaxation": {"source": "a guess, made by putting other elements into another crystal's structure, and relaxing or resizing it with learned potentials", "space_group": "C2/m", "cell": {"a": 13.053, "b": 7.631, "c": 7.534, "beta": 125}, "sites": [["Ca", "2a", 0, 0, 0], ["Ca", "2b", 0, 0.5, 0], ["Ca", "2c", 0, 0, 0.5], ["Ac", "4f", 0.25, 0.25, 0.5], ["Sb", "2d", 0, 0.5, 0.5], ["Sb", "4e", 0.25, 0.25, 0], ["O", "4i", 0.1169, 0, 0.3741], ["O", "4i", 0.195, 0, 0.8983], ["O", "4i", 0.4107, 0, 0.638], ["O", "8j", 0.1161, 0.3028, 0.6819], ["O", "8j", 0.1333, 0.2602, 0.0822]]}}, "values": {"formation_energy_eV_per_atom": -2.583, "energy_above_hull_meV_per_atom": 44, "cohesive_energy_eV_per_atom": 5.34, "band_gap_eV": 0.0, "states_at_fermi_level_per_eV_per_atom": 0.23, "unenhanced_sommerfeld_coefficient_mJ_per_K2_per_mol_of_atoms": 0.54, "density_g_per_cm3": 6.23, "volume_Å3_per_atom": 14.09, "magnetic_order": "ferromagnetic", "kind_of_order_is_decided_in_this_method": false, "net_moment_μB_per_formula_unit": 1.0, "formation_energy_with_spin_orbit_eV_per_atom": -2.579, "band_gap_with_spin_orbit_eV": 0.0, "states_at_fermi_level_with_spin_orbit_per_eV_per_atom": 0.23, "dimensions_of_bonding": 3, "is_polar": false, "nearest_neighbours_Å": {"Sb–O": 1.94, "Ca–O": 2.23, "Ac–O": 2.39}, "neighbours": {"Ca1": "8 O (2 at 2.30, 4 at 2.49 and 2 at 3.04 Å)", "Ca2": "6 O (2 at 2.27 and 4 at 2.36 Å) [CaO₆ octahedron, angles 78 to 102°]", "Ca3": "8 O (2 at 2.23, 2 at 2.61 and 4 at 2.68 Å, the nearest two 180° apart) [distorted CaO₈ hexagonal bipyramid]", "Ac": "8 O at 2.39 to 2.83 Å", "Sb1 and Sb2": "6 O at 1.94 to 2.03 Å [SbO₆ octahedron, angles 83 to 97°]", "O1": "2 Ca at 2.23 and 2.30 Å and 2 Ac at 2.39 Å", "O2": "2 Sb at 2.02 Å (142° apart) and 2 Ca at 2.61 and 3.04 Å", "O3": "1 Sb at 1.95 Å, 1 Ca at 2.27 Å and 2 Ac at 2.59 Å", "O4": "2 Sb at 2.02 and 2.03 Å (139° apart), 1 Ca at 2.68 Å and 1 Ac at 2.83 Å", "O5": "1 Sb at 1.94 Å, 2 Ca at 2.36 and 2.49 Å and 1 Ac at 2.62 Å"}, "shortest_distances_of_other_pairs_Å": {"Ca–Ca": 3.79, "Ca–Sb": 3.79, "Ac–Sb": 3.79, "Ca–Ac": 3.79, "Sb–Sb": 3.79, "Ac–Ac": 3.82}, "lowest_mixture_of_other_formulas": [{"formula": "Ca2Ac3Sb3O14", "space_group": "R-3m", "share_of_atoms": 0.5, "formation_energy_eV_per_atom": -2.749, "structure_is_by_analogy": true}, {"formula": "Ca2Sb2O7", "space_group": "Imma", "share_of_atoms": 0.25, "formation_energy_eV_per_atom": -2.36, "structure_is_from": "the Materials Project"}, {"formula": "Ca2AcSbO6", "space_group": "Pc", "share_of_atoms": 0.227, "formation_energy_eV_per_atom": -2.909, "structure_is_by_analogy": true}, {"formula": "O2", "space_group": "C2/m", "share_of_atoms": 0.023, "formation_energy_eV_per_atom": -0.028, "structure_is_from": "the Materials Project"}], "energy_above_that_mixture_meV_per_atom": 44}, "notes_on_the_results": {"notes": ["Through its 8 O, Ca1 shares edges with 4 Ca, 4 Ac and 4 Sb. Through its 6 O, Ca2 shares edges with 2 Ca and 4 Ac, and corners with 6 Sb. Through its 8 O, Ca3 shares edges with 2 Ca, 4 Ac and 6 Sb. Through its 8 O, Ac shares edges with 6 Ca, 2 Ac and 4 Sb. Through its 6 O, Sb1 shares edges with 2 Ca and 4 Ac, and corners with 2 Ca and 4 Sb (Sb–O–Sb 139°). Through its 6 O, Sb2 shares edges with 4 Ca and 2 Ac, and corners with 2 Ca and 4 Sb (Sb–O–Sb 139 to 142°).", "The relaxed crystal is itself among the listed phases, one built by analogy with a form of Ca₃Pr₂Sb₃O₁₄.", "The magnetic order is undecided, since the lowest states are too close to rank with confidence.", "Its Fermi level lies about 0.3 eV below a gap of about 2.8 eV, with 1 hole between them for every 22 atoms. A functional without exact exchange, or a high symmetry, can spread out a carrier that the real crystal traps."]}, "run_times": {"relaxation_and_ground_state": ["The learned potential PET-MAD, first guess at the structure, which DFT may not use (22 atoms): 9 s on 4 vCPUs (AMD EPYC).", "r²SCAN single point, 2 runs (22 atoms): 48 s (4×4×4 k-mesh, light settings) and 63 s (3×3×3 k-mesh, spin-polarised) on 4 vCPUs (Intel Xeon).", "r²SCAN single point, 17 runs (spin-polarised): from 16 s (22 atoms, 72 k-points, light settings) to 4.7 min (44 atoms, 192 k-points) on 16 vCPUs, summing to 27 min.", "r²SCAN relaxation, 3 runs (spin-polarised): from 3.6 min (22 atoms, 5×5×5 k-mesh, 7 steps) to 2.6 h (88 atoms, 36 k-points, 10 steps) on 16 vCPUs (Intel Xeon), summing to 4.0 h.", "r²SCAN relaxation (88 atoms, 96 k-points, spin-polarised, 2 steps): 40 min on 32 vCPUs (Intel Xeon).", "r²SCAN single point with band energies, 3 runs (22 atoms, 384 k-points, spin-polarised): from 2.3 min (bands at 15 k-points) to 3.8 min (bands at 226 k-points) on 16 vCPUs (Intel Xeon), summing to 8.8 min.", "r²SCAN single point with density of states (22 atoms, 4×4×4 k-mesh, 8×8×8 k-mesh for the density of states, spin-polarised): 49 s on 16 vCPUs (AMD EPYC).", "r²SCAN+SOC single point with density of states (22 atoms, 4×4×4 k-mesh, 8×8×8 k-mesh for the density of states): 15 min on 16 vCPUs (Intel Xeon).", "Together these used 98 vCPU-hours."]}}